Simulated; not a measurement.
{"formula": "Nd3Sb5O12", "space_group": "I-43m", "property": "band gap", "method": {"name": "HSE06, without phonons or spin–orbit coupling, but for the values that name the coupling", "program": "our DFT code"}, "notes": ["Real 4f levels can lie within the gap, and absorb light below it.", "The remaining notes are on the crystal's structure and ground state.", "Nd is calculated as trivalent, with its 4f electrons held in the core, so their moment and levels are left out. Its PAW file is pslibrary's, regenerated with an added f projector that was set by agreement with VASP.", "The ground state's values with spin–orbit coupling are our DFT code's without it, plus the changes that VASP finds in r²SCAN, since our DFT code can't add it with our PAW files that hold 4f electrons in the core."], "values": {"band_gap_eV": 4.28, "gap_type": "direct", "valence_top_at": "N", "conduction_bottom_at": "N", "least_direct_gap_eV": 4.28, "band_gap_with_spin_orbit_eV": 4.26, "least_direct_gap_with_spin_orbit_eV": 4.26}, "structure": {"cell": {"a": 11.048}, "sites": [["Nd", "12d", 0.25, 0.5, 0], ["Sb", "8c", 0.2465, 0.2465, 0.2465], ["Sb", "12e", 0.2803, 0, 0], ["O", "24g", 0.0977, 0.0977, 0.391], ["O", "24g", 0.1383, 0.1383, 0.6658]], "relaxed_in": "r²SCAN", "starting_structure": "a calculated one from the Materials Project"}, "ground_state": {"method": "r²SCAN", "program": "our DFT code", "energy_above_hull_meV_per_atom": 0, "band_gap_eV": 3.64, "band_gap_with_spin_orbit_eV": 3.62, "magnetic_order_without_4f_moments": "none"}, "notes_on_the_results": {"notes": ["The gap with spin–orbit coupling is HSE06's, less the 0.02 eV that the coupling takes from the gap in VASP's r²SCAN on this structure. That is only an estimate. The least direct gap with it is estimated in the same way. The coupling can't be added in our DFT code, since our PAW files with 4f electrons in the core are only scalar-relativistic."], "on_the_method": {"known_error": "In our tests on crystals other than halides to which it gave 4 to 6 eV, HSE06 missed 14 measured band gaps by 0.4 eV on average, nearly always too narrow, and 28 edges of absorption by as much, either way."}}, "run_times": {"this_property": ["Our DFT code, HSE06 single point with band energies (40 atoms, 2×2×2 k-mesh, bands at 2 k-points): 3.0 min on 16 vCPUs (AMD EPYC)."]}}